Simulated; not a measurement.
{"material": "amorphous Ta₇₀Zr₃₀ oxide", "nominal_atomic_percent": {"O": 70.15, "Ta": 20.9, "Zr": 8.96}, "how_its_cells_were_made": "The learned potential PET-MAD-S 1.6 cooled 6 melts of about 100 atoms (starting temperature 4100 to 4500 K) at 91 to 99 K/ps, with its pressure corrected to DFT's, to 45% of their starting temperature, and then to 300 K in a few ps. VASP, in r²SCAN+rVV10 without spin, then relaxed each glass's atoms and volume at 0 K. Springs kept the hot anions from pairing. So fast a quench leaves more disorder than a real glass has, and the composition may really crystallise or unmix.", "cell": "Number 3 of 6. One cell's values scatter about the glass's.", "atoms_in_the_cell": {"O": 68, "Ta": 20, "Zr": 9}, "structure": {"method": "A learned potential's quench, last relaxed in r²SCAN+rVV10 by our DFT code.", "cubic_cell_side_angstrom": 10.815, "positions_angstrom": {"O": [[3.35, 5.59, 1.82], [6.04, 9.52, 2.63], [2.24, 4.5, 7.66], [7.04, 3.87, 6.64], [9.05, 4.93, 8.22], [9.79, 9.47, 1.79], [10.67, 8.31, 10.68], [2.4, 0.27, 2.29], [8.22, 1.05, 7.47], [4.12, 1.83, 0.43], [10.71, 2.98, 7.49], [6.44, 4.75, 3.94], [7.56, 8.24, 1.1], [6.26, 7.71, 4.86], [4.3, 3.69, 6.4], [9.17, 4.31, 3.62], [6.21, 2.15, 4.8], [1.44, 1.09, 7.04], [10.08, 0.33, 5.79], [1.92, 3.35, 1.24], [8.99, 8.64, 6.91], [10.68, 6.73, 7.81], [0.01, 7.66, 5.15], [1.39, 5.1, 3.56], [0.15, 2.18, 3.86], [0.31, 4.48, 9.72], [1.5, 8.48, 8.64], [3.77, 8.76, 4.2], [10.66, 1.25, 0.98], [4.32, 1.09, 6.87], [6.61, 0.95, 1.31], [2.17, 2.72, 5.57], [6.52, 10.18, 6.75], [8.58, 5.92, 5.63], [9.14, 2.84, 5.82], [5.7, 6.67, 2.3], [3.67, 7.61, 9.81], [5.95, 8.96, 9.33], [5.58, 3.87, 1.37], [7.87, 10.25, 4.45], [7.14, 6.99, 8.12], [1.54, 6.34, 0.07], [4.95, 6.11, 7.05], [4.46, 3.09, 8.92], [3.84, 3.58, 3.74], [6.92, 3.36, 9.0], [0.03, 6.6, 2.18], [8.89, 6.18, 0.04], [8.41, 10.47, 10.53], [3.42, 10.36, 8.76], [0.47, 5.01, 5.83], [1.54, 10.2, 10.61], [2.55, 6.9, 6.17], [4.49, 9.94, 0.77], [10.49, 10.57, 8.95], [8.66, 7.19, 3.14], [8.1, 2.12, 3.36], [1.94, 1.61, 9.36], [2.54, 8.42, 1.6], [5.4, 5.52, 9.39], [10.44, 4.26, 1.27], [4.56, 8.55, 7.19], [4.07, 5.97, 4.46], [1.5, 9.66, 6.54], [9.28, 2.64, 9.49], [4.59, 0.52, 3.65], [5.96, 0.65, 9.48], [8.21, 3.28, 0.85]], "Ta": [[10.2, 10.39, 0.13], [1.07, 7.91, 6.67], [9.3, 4.33, 10.53], [7.67, 3.6, 4.68], [0.15, 1.95, 5.71], [4.45, 7.57, 5.45], [1.54, 5.14, 1.59], [3.67, 9.77, 2.41], [5.17, 7.27, 8.68], [6.87, 7.83, 3.04], [5.5, 4.31, 7.86], [1.99, 8.13, 10.59], [1.47, 10.53, 8.43], [4.87, 4.89, 2.71], [8.71, 6.72, 7.26], [8.36, 10.3, 6.27], [9.48, 7.61, 1.24], [0.39, 4.77, 7.9], [8.49, 2.84, 7.83], [5.14, 10.49, 8.08]], "Zr": [[4.2, 1.98, 4.96], [2.87, 2.49, 7.76], [6.64, 0.64, 3.34], [6.52, 9.92, 0.3], [10.29, 5.98, 4.15], [2.55, 4.78, 5.3], [2.24, 1.46, 0.6], [5.91, 2.43, 10.77], [9.74, 2.63, 2.29]]}}, "density": {"method": "The volume that VASP's r²SCAN+rVV10 gave after the learned potential's quench.", "known_error": "It was 4% from the measured density (root mean square) in 45 oxide glasses and dense films.", "g_per_cm3": 7.26}, "thermal_conductivity": {"method": "Calculated by the harmonic theory of Allen and Feldman, in r²SCAN+rVV10 without spin, by our plane-wave PAW DFT code. That relaxed the cell's atoms again at its volume, to 0.003 eV/Å, and found its force constants by perturbation theory, at 500 eV and Γ. They were interpolated to 4×4×4 wavevectors, with the long-ranged forces of the Born charges. A mode's diffusivity sums its couplings to the others by the heat flux, and we gave that sum's delta function a Gaussian's standard deviation of 1.2 meV, which is four spacings of the lower half of the modes. The modes have Bose–Einstein statistics, and the structure is frozen at every temperature. Anharmonicity, the long free paths of sound waves, any electrons' heat and a film's interfaces are left out.", "known_error": "It usually reads low, and it failed its check on films. For about 55 bulk oxide glasses at room temperature, it gave a median 0.8 of the measured value, and 0.65 to 1.1 for eight in ten. About a quarter of those were measured as diffusivities, which we multiplied by our own heat capacities. For 19 oxide and nitride films the median was 0.8 too, but that range was 0.5 to 1.6, and it predicted the changes between one laboratory's films no better than assuming none. In–Zn and In–Ga–Zn oxides read 0.45 to 0.75, and no oxide of Hf or Zr could be checked. Other temperatures are nearly unchecked, and the cold values can be much lower still, as Si₃N₄'s was at 100 K.", "at_300_k_w_per_m_k": 0.774, "along_x_y_and_z_at_300_k_w_per_m_k": [0.811, 0.817, 0.693], "by_temperature_w_per_m_k": {"100 K": 0.379, "150 K": 0.524, "200 K": 0.633, "250 K": 0.714, "300 K": 0.774, "400 K": 0.852, "500 K": 0.897, "600 K": 0.925}}, "dielectric_response": {"method": "Perturbation theory in r²SCAN+rVV10 by our DFT code, on a shifted 2×2×2 mesh, with the ions' part from the harmonic modes at Γ. One soft mode can dominate that part in a cell.", "known_error": "These weren't themselves checked against measurements. In 356 oxide cells both constants were a median 2% above those of a method in VASP, whose static constant erred by about 25% against measured oxides. That one was 1.6 to 1.8 times too high for five of nine films with much La or Zr, and only 0.4 to 0.6 of the four highest measured constants, those of Nb₂O₅, SrTa₂O₆, LaLuO₃ and a bismuth borate.", "electronic_dielectric_constant": 4.52, "static_dielectric_constant": 20.6, "mean_born_charges_e": {"O": -2.53, "Ta": 6.13, "Zr": 5.46}}, "run_times": ["r²SCAN+rVV10 relaxation, perturbation theory with a field and Allen–Feldman sums in our DFT code (97 atoms): 513 s on 16 vCPUs (AMD EPYC)."]}